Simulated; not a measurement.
{"property": "hyperfine couplings of a paramagnetic defect, as ESR and ENDOR would see them", "host": "rutile TiO₂", "formula": "TiO2", "defect": "Re on a site of Ti", "symbol": "Re_Ti", "charge": 1, "spin_S": "1", "method": "Every coupling is calculated by DFT, and not measured, in the plane-wave PAW program VASP 6.6.1 (a patched build), with the tensors as in Szász, Hornos, Marsman and Gali (Phys. Rev. B 88, 075202). Each is under its method's name: the screened hybrid HSE06; DD-PBE0, an unscreened hybrid with a share of 1/ε∞ = 0.143 of exact exchange (with ε∞ from r²SCAN in our DFT code); the meta-GGA r²SCAN; or the GGA PBEsol. With less exact exchange a trapped carrier tends to spread further. The cell has 144 sites, on r²SCAN's lattice from our DFT code, with the Γ point alone, a cutoff of 400 eV and the PAW files O, Re_pv and Ti_sv. The starting structure and the spin came from an earlier search over sites, shapes and spins, in r²SCAN and HSE06 in our DFT code. HSE06 relaxed it at that spin, aiming at forces under 0.05 eV/Å. Each method was then made self-consistent at that one structure and spin, from HSE06's orbitals. The contact term includes VASP's perturbative term for the core's polarisation at O, Re and Ti, which VASP finds with a GGA's potential in every method. No quadrupole coupling is given for Re, as the field gradient there depends too much on the PAW file or on spin–orbit coupling. No zero-field splitting is given, since this method can't give one for spins on heavier atoms or on separate anions. The calculation is scalar-relativistic, with no spin–orbit coupling, and so has no g shift and no orbital term. It has no vibrations either. Nuclear spins, moments and abundances are from EasySpin's table, after Stone (IAEA INDC(NDS)-0658 and 0650).", "lab_check": "For transition-metal guests' own nuclei, the method missed its check against 28 measured couplings: HSE06's median error in a coupling's size was 39%, with 8 within 30%. DD-PBE0's was 39%, r²SCAN's 51% and PBEsol's 48%. Even the 16 d³ and d⁵ ions of V to Fe, which have little orbital moment, were all too small in size in HSE06, by 30 to 57%. The 5 d⁷ and d⁸ ions of Co, Ni and Cu, whose orbital term is left out, were all too large, by 15 to 216%. For nuclei other than transition-metal guests' own, the method passed its check against 73 measured couplings of 45 centres: HSE06's median error in a coupling's size was 7%, with 65 within 30%. DD-PBE0's was 7%, r²SCAN's 10% and PBEsol's 19%. HSE06's median error in 16 measured quadrupole couplings' sizes was 8%, and 58 of 71 centres had the point group of their source's model. Signs weren't checked, and many of the measured values were read from abstracts or from others' tables. Another 8 measured centres have no finished calculation.", "known_error": "In tests in HSE06 on a few centres, the largest coupling of the atom with the most spin changed by up to 7% in a cell twice as large (5 centres, in SiC, AlN, Si₃N₄ and HfO₂), by up to 3% with a higher cutoff and finer grids (9 centres), and by under 1% when relaxed further (10). In the first two of those tests, weaker couplings changed by up to 11% and 6%. All of those were at the Γ point. For five more centres in smaller cells of InGaZnO₄, In₂O₃ and ZnO, three of them at a mean-value point, the higher cutoff and finer grids changed none by over 4%. In narrower gaps the spin reaches further, and the errors are larger: for Se⁺ in Si, in PBEsol, 512 sites on a mesh changed the nearest Si's coupling by about 20%, and a weaker one by over a factor of two. Each PAW file was tested on a few small radicals or free ions, against all-electron X2C in PySCF in the same functional, with the coupling's operator by our own code. Each isotope below has VASP's error in a for the worst test with s-like spin, and for the worst with pure p or d spin, whose a comes from polarisation alone, where there was such a test. Those errors are percentages of the all-electron HSE06 value, and a positive one lies on the side away from zero. With p or d spin, much of r²SCAN's and PBEsol's difference from HSE06 in a is this error in the core's treatment, so b and the atoms' spins compare the functionals more fairly. The field gradients weren't tested in that way. Quadrupole couplings of B, Zn, Ga, Ge and In may be somewhat off. Searching 47 defects again, with three times the random moves, found a state that was over 0.1 eV lower at 5 of their 154 stable charges (3%), all in oxides.", "definitions": "Couplings are for H = S·A·I, with the state's whole spin S, and include the sign of the isotope's magnetic moment. The isotropic part a is the contact term. The axial part b is half of the dipolar principal value of largest size, so an axial tensor has a + 2b along its axis and a − b across it. At g = 2, 28.0 MHz splits a line by 1 mT. Vzz is the electric field gradient's principal value of largest size, and η is |Vxx − Vyy|/|Vzz|. In the methods other than HSE06, b and Vzz are from the principal values whose axes lie nearest to HSE06's. An atom's spin is the net spin, in electrons, of all the space that is nearer to it than to any other atom, so a vacancy's is shared among its neighbours. The parts by angular momentum are those within its PAW sphere, which misses much of a diffuse orbital and can take in some of a neighbour's. Places are in Å from the defect's middle. They and the axes are in the Cartesian frame of the primitive cell below. A small v is a vacancy.", "notes": ["In DD-PBE0 the electrons didn't converge, or VASP stopped with an error, so no values are given there.", "Spin lies in the d shell of Re. Except in high-spin d⁵ and octahedral d³, the missing orbital term can change its couplings by up to a factor of three, or even their sign.", "No a is given for Re. ", "Re's b may be too large, through its PAW file."], "structure_in_HSE06": {"in_words": "One Re lies on a 6-fold site of Ti, with 6 O at 1.92 to 2.00 Å.", "atoms_as_element_x_y_z_spin": ["Re 0.00 0.00 0.00 1.44", "O -0.88 -0.89 -1.45 0.05", "O 0.90 0.89 1.46 0.05", "O -1.37 1.38 0.00 0.05", "O 1.38 -1.38 0.00 0.05", "O -0.91 -0.92 1.52 0.10", "O 0.92 0.92 -1.52 0.10"]}, "spin_on_all_atoms_by_element": {"HSE06": {"O": 0.4, "Re": 1.44, "Ti": 0.16}, "r²SCAN": {"O": 0.4, "Re": 1.34, "Ti": 0.26}, "PBEsol": {"O": 0.45, "Re": 1.17, "Ti": 0.38}}, "isotopes": {"¹⁸⁷Re": {"I": "5/2", "γ/2π_MHz/T": 9.817, "Q_barn": 2.07, "natural_abundance_percent": 62.6, "tests_on_radicals": {"with pure d spin": {"all_electron_a_in_HSE06_MHz": -1908, "VASP's_error_percent": {"HSE06": -3, "r²SCAN": 2, "PBEsol": 18}}}}, "¹⁷O": {"I": "5/2", "γ/2π_MHz/T": -5.774, "Q_barn": -0.0256, "natural_abundance_percent": 0.038, "tests_on_radicals": {"with s-like spin": {"all_electron_a_in_HSE06_MHz": -275, "VASP's_error_percent": {"HSE06": 3, "r²SCAN": 15, "PBEsol": 6}}, "with pure p spin": {"all_electron_a_in_HSE06_MHz": -58.8, "VASP's_error_percent": {"HSE06": 5, "r²SCAN": 69, "PBEsol": 19}}, "VASP's_error_in_b_in_HSE06_percent": 2}}, "⁴⁷Ti": {"I": "5/2", "γ/2π_MHz/T": -2.404, "Q_barn": 0.302, "natural_abundance_percent": 7.44, "tests_on_radicals": {"with pure d spin": {"all_electron_a_in_HSE06_MHz": 54.8, "VASP's_error_percent": {"HSE06": 21, "r²SCAN": -7}}, "with s-like spin": {"all_electron_a_in_HSE06_MHz": -40.1, "VASP's_error_percent": {"HSE06": -18, "r²SCAN": 28, "PBEsol": -20}}, "VASP's_error_in_b_in_HSE06_percent": 6}}}, "about_the_shells": "No symmetry was imposed on the runs. The approximate point group has those of the crystal's operations that keep the nearby atoms within 0.07 Å (0.2 Å in a flexible network, if its bonds match), and the main spins and their couplings within 15%, in HSE06 or on a mesh if one was run. Spins and tensors are averaged over it, since the supercell and its k-point often have less symmetry than the defect. Where they split like nuclei by more than that, the group found is too low. A shell is the nuclei of one element that lie about as far from the defect's middle and whose principal values match within about 5% of the largest, by symmetry or by chance. Its values are their mean, and its place, neighbours and axis are those of one of them. Only the defect's own atoms, those with the most spin and the most strongly coupled are given, and none that lies nearly as close to the defect's image in the next cell. The values are for one frozen structure, whose spin can be gathered on fewer atoms than ESR finds. A real centre that hops or tunnels between like distortions shows their average, and one on another of the host's sites may differ.", "approximate_point_group": "C2h", "shells": [{"nucleus": "¹⁸⁷Re", "count": 1, "role": "the defect's own and the one with the most spin in HSE06", "place_Å": "0.00 0.00 0.00", "neighbours": "6 O at 1.92 to 2.00 Å", "spin_on_each_atom": {"HSE06": 1.436, "r²SCAN": 1.343, "PBEsol": 1.171}, "spin_in_its_sphere_in_HSE06": {"s": 0.016, "p": 0.013, "d": 1.494}, "axial_b_MHz": {"HSE06": 114, "r²SCAN": 98.3, "PBEsol": 95.7}, "axis_of_b_in_HSE06": "-0.47 -0.47 0.74"}, {"nucleus": "¹⁷O", "count": 2, "place_Å": "0.90 0.89 1.46", "from_the_nearest_atom_with_the_most_spin_Å": 1.93, "neighbours": "1 Re at 1.93 Å and 2 Ti at 2.03 to 2.04 Å", "spin_on_each_atom": {"HSE06": 0.05, "r²SCAN": 0.051, "PBEsol": 0.059}, "spin_in_its_sphere_in_HSE06": {"p": 0.015}, "isotropic_a_MHz": {"HSE06": 0.82, "r²SCAN": -2.35, "PBEsol": 1.1}, "core's_part_of_a_in_HSE06_MHz": 1.6, "axial_b_MHz": {"HSE06": -5.58, "r²SCAN": -5.27, "PBEsol": -5.18}, "principal_values_in_HSE06_MHz": [-10.3, 8.64, 4.17], "axis_of_b_in_HSE06": "-0.55 -0.55 0.63", "quadrupole_coupling_eQVzz/h_MHz": {"HSE06": -1.62, "r²SCAN": -1.45, "PBEsol": -1.16}, "η_in_HSE06": 0.07}, {"nucleus": "¹⁷O", "count": 2, "place_Å": "-0.91 -0.92 1.52", "from_the_nearest_atom_with_the_most_spin_Å": 2.0, "neighbours": "2 Ti at 1.95 to 1.97 Å and 1 Re at 2.00 Å", "spin_on_each_atom": {"HSE06": 0.098, "r²SCAN": 0.097, "PBEsol": 0.097}, "spin_in_its_sphere_in_HSE06": {"p": 0.049}, "isotropic_a_MHz": {"HSE06": -0.62, "r²SCAN": -4.95, "PBEsol": 1.0}, "core's_part_of_a_in_HSE06_MHz": 4.51, "axial_b_MHz": {"HSE06": 3.92, "r²SCAN": 3.22, "PBEsol": 3.31}, "principal_values_in_HSE06_MHz": [7.22, -5.77, -3.31], "axis_of_b_in_HSE06": "-0.44 -0.44 0.79", "quadrupole_coupling_eQVzz/h_MHz": {"HSE06": -3.05, "r²SCAN": -2.83, "PBEsol": -2.55}, "η_in_HSE06": 0.91}, {"nucleus": "¹⁷O", "count": 2, "place_Å": "-1.37 1.38 0.00", "from_the_nearest_atom_with_the_most_spin_Å": 1.94, "neighbours": "1 Re at 1.94 Å and 2 Ti at 2.02 Å", "spin_on_each_atom": {"HSE06": 0.046, "r²SCAN": 0.043, "PBEsol": 0.046}, "spin_in_its_sphere_in_HSE06": {"p": 0.013}, "isotropic_a_MHz": {"HSE06": 1.34, "r²SCAN": -1.53, "PBEsol": 1.54}, "core's_part_of_a_in_HSE06_MHz": 1.36, "axial_b_MHz": {"HSE06": -3.73, "r²SCAN": -3.29, "PBEsol": -3.08}, "principal_values_in_HSE06_MHz": [6.16, -6.12, 3.98], "axis_of_b_in_HSE06": "-0.48 -0.48 0.74", "quadrupole_coupling_eQVzz/h_MHz": {"HSE06": -2.66, "r²SCAN": -2.35, "PBEsol": -2.09}, "η_in_HSE06": 0.76}, {"nucleus": "⁴⁷Ti", "count": 2, "place_Å": "-0.03 -0.02 3.01", "from_the_nearest_atom_with_the_most_spin_Å": 3.01, "neighbours": "6 O at 1.88 to 2.03 Å", "spin_on_each_atom": {"HSE06": 0.012, "r²SCAN": 0.019, "PBEsol": 0.03}, "spin_in_its_sphere_in_HSE06": {"s": 0.003, "p": 0.002, "d": 0.009}, "isotropic_a_MHz": {"HSE06": -4.83, "r²SCAN": -5.33, "PBEsol": -5.13}, "core's_part_of_a_in_HSE06_MHz": 0.27, "axial_b_MHz": {"HSE06": -0.28, "r²SCAN": -0.21, "PBEsol": -0.19}, "principal_values_in_HSE06_MHz": [-5.38, -4.8, -4.3], "quadrupole_coupling_eQVzz/h_MHz": {"HSE06": -17.1, "r²SCAN": -15.7, "PBEsol": -13.1}, "η_in_HSE06": 0.27}, {"nucleus": "⁴⁷Ti", "count": 2, "place_Å": "2.34 2.33 1.48", "from_the_nearest_atom_with_the_most_spin_Å": 3.62, "neighbours": "6 O at 1.94 to 2.04 Å", "spin_on_each_atom": {"HSE06": 0.015, "r²SCAN": 0.021, "PBEsol": 0.026}, "spin_in_its_sphere_in_HSE06": {"s": 0.001, "p": 0.002, "d": 0.014}, "isotropic_a_MHz": {"HSE06": -1.96, "r²SCAN": -2.44, "PBEsol": -2.26}, "core's_part_of_a_in_HSE06_MHz": 0.43, "axial_b_MHz": {"HSE06": -0.32, "r²SCAN": -0.34, "PBEsol": -0.38}, "principal_values_in_HSE06_MHz": [-2.59, -1.67, -1.63], "axis_of_b_in_HSE06": "0.69 0.69 0.19", "quadrupole_coupling_eQVzz/h_MHz": {"HSE06": -20.5, "r²SCAN": -19.5, "PBEsol": -17.7}, "η_in_HSE06": 0.61}, {"nucleus": "⁴⁷Ti", "count": 2, "place_Å": "-2.31 -2.30 1.47", "from_the_nearest_atom_with_the_most_spin_Å": 3.58, "neighbours": "6 O at 1.93 to 1.98 Å", "spin_on_each_atom": {"HSE06": 0.02, "r²SCAN": 0.03, "PBEsol": 0.041}, "spin_in_its_sphere_in_HSE06": {"s": 0.001, "p": 0.001, "d": 0.019}, "isotropic_a_MHz": {"HSE06": -1.23, "r²SCAN": -1.64, "PBEsol": -1.32}, "core's_part_of_a_in_HSE06_MHz": 0.58, "axial_b_MHz": {"HSE06": -0.27, "r²SCAN": -0.31, "PBEsol": -0.37}, "principal_values_in_HSE06_MHz": [-1.76, -1.1, -0.82], "axis_of_b_in_HSE06": "0.70 0.70 -0.16", "quadrupole_coupling_eQVzz/h_MHz": {"HSE06": -16.5, "r²SCAN": -15.3, "PBEsol": -13.3}, "η_in_HSE06": 0.14}, {"nucleus": "¹⁷O", "count": 2, "place_Å": "-3.70 -3.70 -1.47", "from_the_nearest_atom_with_the_most_spin_Å": 5.44, "neighbours": "3 Ti at 1.93 to 1.96 Å", "spin_on_each_atom": {"HSE06": 0.0, "r²SCAN": 0.0, "PBEsol": 0.001}, "isotropic_a_MHz": {"HSE06": -1.07, "r²SCAN": -1.21, "PBEsol": -1.43}, "core's_part_of_a_in_HSE06_MHz": -0.07, "axial_b_MHz": {"HSE06": -0.05, "r²SCAN": -0.03, "PBEsol": -0.02}, "principal_values_in_HSE06_MHz": [-1.17, -1.06, -0.98], "quadrupole_coupling_eQVzz/h_MHz": {"HSE06": 1.66, "r²SCAN": 1.31, "PBEsol": 0.97}, "η_in_HSE06": 0.77}], "agreement_between_methods": {"about": "Each is against HSE06. The overlap is 1 − Σ|s − s′|/Σ(|s| + |s′|) over all atoms, and is 1 where their spins are the same. The counts and the mean are over the shells above that have a principal value of 5 MHz or more in HSE06, and the mean is of the changes' sizes, in the principal value whose axis lies nearest to that of HSE06's largest.", "r²SCAN": {"overlap_of_the_atoms'_spins": 0.95, "shells_with_the_same_sign_of_a": "2 of 4", "same_strongest_shell": true, "mean_change_in_the_largest_principal_value_percent": 40}, "PBEsol": {"overlap_of_the_atoms'_spins": 0.87, "shells_with_the_same_sign_of_a": "3 of 4", "same_strongest_shell": true, "mean_change_in_the_largest_principal_value_percent": 7}}, "host_crystal": {"space_group": "P4_2/mnm", "primitive_cell_Å": ["0.0000 0.0000 2.9532", "4.5962 0.0000 0.0000", "0.0000 4.5962 0.0000"], "supercell_matrix": [[3, 0, 2], [-3, 2, 0], [-3, 0, 2]], "nearest_image_Å": 12.8}, "run_times": ["a rough start in PBEsol or PBEsol+U, an HSE06 relaxation, and the couplings in HSE06 and then in the three other methods, in VASP (144 atoms): 50,860 s on 16 vCPUs (AMD EPYC)."]}